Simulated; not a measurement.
{"formula": "La2PdO4", "space_group": "Cmce", "property": "relaxed structure and formation energy", "method": {"name": "r²SCAN", "program": "dft", "known_error": "On oxides and halides in our tests, it missed measured formation enthalpies by 0.07 eV per atom and volumes by 1% on average. Its competing phases and elements may have used any of our builds. Put on one zero, their energies agreed within 0.13 meV per atom in nine of ten, but about one magnetic run in fifty ended in another state."}, "notes": ["A learned potential took the relaxation's first steps, and DFT finished it. No distortion of lower symmetry was looked for, except any that an order of spins or orbitals brings, so the crystal may be unstable against one.", "The hull is built from a list of measured and predicted phases of these elements, in the same method. Most of those were relaxed by a learned potential and then loosely by DFT, which in a few left the potential's cell as it was.", "In our tests the cohesive energies of 22 transition metals missed by 0.4 eV per atom on average, and a compound carries its elements' errors in proportion.", "A label such as O1 counts that element's sites, in the structure's order.", "The formation energy is relative to double hcp La, fcc Pd (ferromagnetic in r²SCAN, unlike the real metal; the moments lower that metal by about 10 meV per Pd atom) and O₂ molecules."], "caution": "Some of these results are doubtful; see the notes after them.", "structure": {"cell": {"a": 12.873, "b": 5.731, "c": 5.729}, "sites": [["La", "8d", 0.3472, 0, 0], ["Pd", "4a", 0, 0, 0], ["O", "8e", 0.25, 0.2426, 0.25], ["O", "8f", 0, 0.2038, 0.7038]], "relaxed_in": "r²SCAN", "before_relaxation": {"source": "a calculated one from the Alexandria database", "space_group": "Cmce", "cell": {"a": 12.992, "b": 5.77, "c": 5.768}, "sites": [["La", "8d", 0.3458, 0, 0], ["Pd", "4a", 0, 0, 0], ["O", "8e", 0.25, 0.2423, 0.25], ["O", "8f", 0, 0.1949, 0.6949]]}}, "values": {"formation_energy_eV_per_atom": -2.836, "energy_above_hull_meV_per_atom": 24, "cohesive_energy_eV_per_atom": 6.17, "band_gap_eV": 0.37, "gap_is_direct": false, "least_direct_gap_eV": 0.39, "density_g_per_cm3": 7.04, "volume_Å3_per_atom": 15.09, "magnetic_order": "none", "dimensions_of_bonding": 3, "is_polar": false, "nearest_neighbours_Å": {"Pd–O": 2.06, "La–O": 2.36}, "neighbours": {"La": "8 O (6 at 2.36 to 2.57 and 2 at 3.10 Å) [distorted LaO₈ cube]", "Pd": "4 O at 2.06 Å [PdO₄ square]", "O1": "4 La (2 at 2.36 and 2 at 2.41 Å)", "O2": "2 Pd at 2.06 Å (159° apart) and 4 La (2 at 2.57 and 2 at 3.10 Å)"}, "shortest_distances_of_other_pairs_Å": {"La–Pd": 3.47, "La–La": 3.8}, "lowest_mixture_of_other_formulas": [{"formula": "La4PdO7", "space_group": "P-1", "share_of_atoms": 0.571, "formation_energy_eV_per_atom": -3.205, "structure_is_by_analogy": true}, {"formula": "La2Pd2O5", "space_group": "P4_2/m", "share_of_atoms": 0.429, "formation_energy_eV_per_atom": -2.401, "structure_is_from": "the Materials Project"}], "energy_above_that_mixture_meV_per_atom": 24}, "measured": ["Measured on La2PdO4 (I4/mmm): density 7.177 g/cm³ (powder, X-ray).", "Measured on La2PdO4 (I4/mmm): volume 14.82 Å³/atom (diffraction)."], "notes_on_the_results": {"notes": ["With a gap as narrow as this crystal's, r²SCAN can put the wrong valley lowest, as it does in Ge.", "Through its 8 O, La shares a face with 1 La, edges with 8 La and 4 Pd, and corners with 4 La. Through its 4 O, Pd shares edges with 8 La, and corners with 4 Pd (Pd–O–Pd 159°).", "The La₄PdO₇ in the mixture lies 6 meV per atom below a measured form, which is in space group C2/m (COD 1000484).", "Another structure of this formula, a measured one (COD 1000483) in space group I4/mmm, lies 18 meV per atom above the crystal.", "The relaxed crystal is itself among the listed phases, one from Alexandria.", "No moments survive from a start with parallel spins.", "The band gap is indirect, from a point near k = (0.01, 0.59, 0.43) to a point near k = (0.56, 0, 0). The least direct gap lies at Γ. Here k is in the reciprocal axes of the conventional cell.", "In r²SCAN, a gap as narrow as this crystal's is often half the real one, or less."]}, "run_times": {"relaxation_and_ground_state": ["The learned potential PET-MAD, first guess at the structure, which DFT may not use (14 atoms): 13 s on 4 vCPUs (AMD EPYC).", "r²SCAN single point, 5 runs (14 atoms): from 8 s (75 k-points, light settings) to 28 s (256 k-points) on 4 vCPUs (AMD EPYC), summing to 85 s.", "r²SCAN relaxation (14 atoms, 96 k-points, 5 steps): 8 s on 16 vCPUs (AMD EPYC).", "r²SCAN single point with band energies (14 atoms, 120 k-points, bands at 128 k-points): 9 s on 16 vCPUs (AMD EPYC).", "r²SCAN single point with band energies (14 atoms, 120 k-points, bands at 36 k-points): 22 s on 4 vCPUs (AMD EPYC).", "Together these used 13 vCPU-minutes."]}}